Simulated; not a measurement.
{"material": "TaIr₃ on GaP(001)", "family": "metallic compounds on III–V and II–VI semiconductors", "design": {"semiconductor": "GaP", "face": "(001)", "contact": "TaIr3"}, "name": "TaIr₃ on GaP(001)", "semiconductor": "GaP", "semiconductor_face": "(001)", "contact": "TaIr3", "contact_structure": "relaxed from COD 1538001", "contact_space_group": "Pm-3m", "spin": "none, so any magnetic order is left out", "terminating_element": null, "segregated_element": null, "method": "Periodic cells of alternating semiconductor and contact, each with two interfaces and its own orientation of the contact, which takes the strain. The learned potential PET-MAD chose each cell's endings and arrangement. Our DFT code then relaxed all but the semiconductor's middle in r²SCAN (PAW, 480 eV). A barrier joins r²SCAN's Fermi level to the bulk's HSE06 band edges through the electrostatic potential in that middle, with spin–orbit coupling in the valence edge. It and the interface energy are means of the cell's two interfaces. The interface energy is against the bulk semiconductor and the strained contact, whose strain energy is the learned potential's, at the chemical potentials given, which are in the middle of any range that is left free, and against the pure element for any added atoms. That with no reservoir has each cell at the potentials that favour it least, of those that the two crystals allow. A relaxation has settled once its forces are under 0.12 eV/Å and the next step promises under 0.03 eV, or once they are under 0.35 eV/Å and two steps have gained under 0.03 eV.", "check_against_measurements": {"summary": "This method failed its comparison with measurements on such contacts. Against 47 published barriers of cleanly laid contacts on III–V crystals, nearly all pure metals and two on an antimony-covered face, it was 0.30 eV off (root mean square), and 0.19 eV too low on average. The difference between two contacts on one crystal was 0.22 eV off, which is worse than the 0.17 eV of predicting none, though the difference between two semiconductors under one metal did beat that. These compounds, the ordered alloys and interface energies are unchecked. So these values are this method's, and aren't known to be a real contact's.", "properties": {}}, "notes": ["with one cell, the barrier is that of the arrangement found, and another search could give a different one", "every interface is clean and at 0 K; the search lets the outer 3 to 4 Å of each crystal mix, which for a reactive metal can take up most or all of the contact, as that may be only 11 Å thick", "the search is short and can miss the lowest arrangement, and the barriers have no image lowering or band bending", "the k-mesh is shifted to leave out the zone's centre, so states at a band's very edge aren't sampled; a negative barrier means that the Fermi level lies in the band, and its size is rough", "VASP supplied the band edges' small steps from the k-mesh to the true extrema, and the spin–orbit shift"], "caution": "Some of these results are doubtful; see the notes after them.", "electron_barrier_eV": 0.87, "hole_barrier_eV": 1.37, "hse06_band_gap_eV": 2.23, "interface_energy_J_per_m2": 0.52, "interface_energy_with_no_reservoir_J_per_m2": 1.34, "values_are": "means over the cells", "cells_without_a_result": 0, "barrier_standard_error_eV": 0.14, "barrier_standard_error_is": "from the 0.14 eV by which such a contact's cells usually scatter", "chemical_potentials_against_the_elements_eV": {"Ga": -0.53, "P": -0.53, "Ta": -1.5, "Ir": -0.5}, "cells": [{"contact_face": "(100)", "contact_strains_percent": [-1.1, -1.1], "area_angstrom2": 59.4, "formula": "Ga32Ir44P36Ta12", "electron_barrier_eV": 0.87, "hole_barrier_eV": 1.37, "interface_energy_J_per_m2": 0.52, "k_mesh": [4, 4, 1], "largest_force_eV_per_angstrom": 0.072, "relaxation_settled": true, "thickest_mixed_layer_angstrom": 0.0, "contact_atoms": 56, "contact_atoms_over_3.6_angstrom_from_the_semiconductors": 32, "structure_from_the_learned_potential": {"lattice_angstrom": [[7.707, 0.0, 0.0], [0.0, 7.707, 0.0], [3.848, 0.005, 36.492]], "species": ["Ir", "Ir", "Ir", "Ir", "Ta", "Ta", "Ta", "Ta", "Ir", "Ir", "Ir", "Ir", "Ir", "Ir", "Ir", "Ir", "P", "P", "P", "P", "Ga", "Ga", "Ga", "Ga", "P", "P", "P", "P", "Ga", "Ga", "Ga", "Ga", "P", "P", "P", "P", "Ga", "Ga", "Ga", "Ga", "P", "P", "P", "P", "Ga", "Ga", "Ga", "Ga", "P", "P", "P", "P", "Ga", "Ga", "Ga", "Ga", "P", "P", "P", "P", "Ga", "Ga", "Ga", "Ga", "P", "P", "P", "P", "Ga", "Ga", "Ga", "Ga", "P", "P", "P", "P", "Ga", "Ga", "Ga", "Ga", "P", "P", "P", "P", "Ir", "Ir", "Ir", "Ir", "Ir", "Ir", "Ir", "Ir", "Ta", "Ta", "Ta", "Ta", "Ir", "Ir", "Ir", "Ir", "Ir", "Ir", "Ir", "Ir", "Ir", "Ir", "Ir", "Ir", "Ta", "Ta", "Ta", "Ta", "Ir", "Ir", "Ir", "Ir", "Ir", "Ir", "Ir", "Ir", "Ir", "Ir", "Ir", "Ir"], "cartesian_positions_angstrom": [[0.002, 5.775, -13.641], [3.856, 1.922, -13.641], [3.856, 5.775, -13.641], [0.002, 1.922, -13.641], [1.929, 7.703, -13.573], [5.783, 3.849, -13.573], [1.929, 3.849, -13.573], [5.783, 7.703, -13.573], [1.931, 1.921, -11.671], [1.931, 5.775, -11.671], [5.784, 5.775, -11.671], [5.784, 1.921, -11.671], [0.004, 3.849, -11.634], [0.004, 7.703, -11.634], [3.857, 7.703, -11.634], [3.857, 3.849, -11.634], [0.002, 5.777, -10.278], [3.856, 5.777, -10.278], [3.855, 1.923, -10.278], [0.002, 1.923, -10.278], [5.781, 1.926, -8.825], [5.781, 5.78, -8.825], [1.928, 5.78, -8.825], [1.928, 1.926, -8.825], [1.93, -0.001, -7.488], [5.779, -0.001, -7.488], [5.78, 3.853, -7.488], [1.929, 3.853, -7.488], [3.855, 3.855, -6.118], [3.855, 0.001, -6.117], [0.001, 3.855, -6.119], [0.001, 0.001, -6.119], [3.854, 5.781, -4.769], [3.854, 1.927, -4.769], [0.0, 5.781, -4.769], [0.0, 1.927, -4.769], [5.781, 1.927, -3.406], [5.781, 5.781, -3.406], [1.927, 1.927, -3.406], [1.927, 5.781, -3.406], [5.781, 3.854, -2.044], [5.781, 0.0, -2.044], [1.927, 3.854, -2.044], [1.927, 0.0, -2.044], [0.0, 0.0, -0.681], [0.0, 3.854, -0.681], [3.854, 0.0, -0.681], [3.854, 3.854, -0.681], [0.0, 1.927, 0.681], [0.0, 5.781, 0.681], [3.854, 1.927, 0.681], [3.854, 5.781, 0.681], [1.927, 5.781, 2.044], [1.927, 1.927, 2.044], [5.781, 5.781, 2.044], [5.781, 1.927, 2.044], [1.927, 0.0, 3.406], [1.927, 3.854, 3.406], [5.781, 0.0, 3.406], [5.781, 3.854, 3.406], [3.854, 3.854, 4.769], [3.854, 0.0, 4.769], [7.708, 3.854, 4.769], [7.708, 0.0, 4.769], [3.853, 5.78, 6.14], [3.853, 1.926, 6.139], [7.706, 5.78, 6.14], [7.706, 1.926, 6.139], [5.78, 1.927, 7.491], [1.926, 1.927, 7.491], [5.78, 5.781, 7.491], [1.926, 5.781, 7.491], [5.781, 3.853, 8.858], [5.781, 7.707, 8.858], [1.928, 3.852, 8.858], [1.928, 7.707, 8.858], [0.001, 3.851, 10.198], [3.855, 7.705, 10.198], [0.001, 7.705, 10.198], [3.855, 3.851, 10.198], [3.852, 1.924, 11.651], [-0.002, 1.924, 11.651], [3.852, 5.778, 11.651], [-0.002, 5.778, 11.651], [1.925, 1.925, 13.012], [5.779, 1.925, 13.012], [5.779, 5.778, 13.012], [1.925, 5.778, 13.012], [-0.0, 3.852, 13.047], [3.854, 3.852, 13.047], [-0.0, 7.705, 13.047], [3.854, 7.705, 13.047], [5.778, 3.853, 14.953], [1.924, 3.853, 14.953], [1.924, 7.706, 14.953], [5.778, 7.706, 14.953], [-0.002, 5.779, 15.02], [3.852, 1.925, 15.02], [-0.002, 1.925, 15.02], [3.852, 5.779, 15.02], [5.779, 1.925, 16.978], [5.779, 5.779, 16.978], [1.925, 1.925, 16.978], [1.925, 5.779, 16.978], [-0.002, 7.708, 16.965], [-0.002, 3.854, 16.965], [3.852, 7.708, 16.965], [3.852, 3.854, 16.965], [5.777, 7.708, 18.935], [5.777, 3.854, 18.935], [1.924, 7.708, 18.935], [1.924, 3.854, 18.935], [-0.004, 1.926, 18.936], [-0.004, 5.78, 18.936], [3.85, 1.926, 18.936], [3.85, 5.78, 18.936], [5.779, 1.926, 20.903], [5.779, 5.78, 20.903], [1.925, 1.926, 20.903], [1.925, 5.78, 20.903], [-0.003, 7.708, 20.891], [-0.003, 3.855, 20.891], [3.851, 7.708, 20.891], [3.851, 3.855, 20.891]]}, "structure_relaxed_in_r2scan": {"lattice_angstrom": [[7.707, 0.0, 0.0], [0.0, 7.707, 0.0], [3.851, 0.004, 36.436]], "species": ["Ir", "Ir", "Ir", "Ir", "Ta", "Ta", "Ta", "Ta", "Ir", "Ir", "Ir", "Ir", "Ir", "Ir", "Ir", "Ir", "P", "P", "P", "P", "Ga", "Ga", "Ga", "Ga", "P", "P", "P", "P", "Ga", "Ga", "Ga", "Ga", "P", "P", "P", "P", "Ga", "Ga", "Ga", "Ga", "P", "P", "P", "P", "Ga", "Ga", "Ga", "Ga", "P", "P", "P", "P", "Ga", "Ga", "Ga", "Ga", "P", "P", "P", "P", "Ga", "Ga", "Ga", "Ga", "P", "P", "P", "P", "Ga", "Ga", "Ga", "Ga", "P", "P", "P", "P", "Ga", "Ga", "Ga", "Ga", "P", "P", "P", "P", "Ir", "Ir", "Ir", "Ir", "Ir", "Ir", "Ir", "Ir", "Ta", "Ta", "Ta", "Ta", "Ir", "Ir", "Ir", "Ir", "Ir", "Ir", "Ir", "Ir", "Ir", "Ir", "Ir", "Ir", "Ta", "Ta", "Ta", "Ta", "Ir", "Ir", "Ir", "Ir", "Ir", "Ir", "Ir", "Ir", "Ir", "Ir", "Ir", "Ir"], "cartesian_positions_angstrom": [[0.0, 5.776, -13.618], [3.854, 1.922, -13.618], [3.854, 5.776, -13.618], [0.0, 1.922, -13.618], [1.927, 7.703, -13.534], [5.781, 3.849, -13.534], [1.927, 3.849, -13.534], [5.781, 7.703, -13.534], [1.926, 1.922, -11.655], [1.926, 5.776, -11.655], [5.78, 5.776, -11.655], [5.78, 1.922, -11.655], [-0.0, 3.849, -11.647], [-0.0, 7.702, -11.647], [3.853, 7.702, -11.647], [3.853, 3.849, -11.647], [-0.0, 5.776, -10.281], [3.854, 5.776, -10.281], [3.854, 1.922, -10.281], [-0.0, 1.922, -10.281], [5.78, 1.925, -8.844], [5.78, 5.779, -8.844], [1.927, 5.779, -8.844], [1.927, 1.925, -8.844], [1.927, -0.002, -7.504], [5.781, -0.002, -7.504], [5.781, 3.852, -7.504], [1.927, 3.852, -7.504], [3.854, 3.853, -6.14], [3.854, -0.0, -6.14], [-0.0, 3.853, -6.14], [-0.0, -0.0, -6.14], [3.854, 5.781, -4.769], [3.854, 1.927, -4.769], [0.0, 5.781, -4.769], [0.0, 1.927, -4.769], [5.781, 1.927, -3.406], [5.781, 5.781, -3.406], [1.927, 1.927, -3.406], [1.927, 5.781, -3.406], [5.781, 3.854, -2.044], [5.781, 0.0, -2.044], [1.927, 3.854, -2.044], [1.927, 0.0, -2.044], [0.0, 0.0, -0.681], [0.0, 3.854, -0.681], [3.854, 0.0, -0.681], [3.854, 3.854, -0.681], [0.0, 1.927, 0.681], [0.0, 5.781, 0.681], [3.854, 1.927, 0.681], [3.854, 5.781, 0.681], [1.927, 5.781, 2.044], [1.927, 1.927, 2.044], [5.781, 5.781, 2.044], [5.781, 1.927, 2.044], [1.927, 0.0, 3.406], [1.927, 3.854, 3.406], [5.781, 0.0, 3.406], [5.781, 3.854, 3.406], [3.854, 3.854, 4.769], [3.854, 0.0, 4.769], [7.708, 3.854, 4.769], [7.708, 0.0, 4.769], [3.853, 5.78, 6.14], [3.853, 1.927, 6.14], [7.707, 5.78, 6.14], [7.707, 1.927, 6.14], [5.78, 1.926, 7.513], [1.926, 1.926, 7.513], [5.78, 5.78, 7.513], [1.926, 5.78, 7.513], [5.779, 3.853, 8.88], [5.779, 7.707, 8.88], [1.925, 3.853, 8.88], [1.925, 7.707, 8.88], [-0.002, 3.853, 10.222], [3.852, 7.706, 10.222], [-0.002, 7.706, 10.222], [3.852, 3.853, 10.222], [3.851, 1.926, 11.662], [-0.003, 1.926, 11.662], [3.851, 5.78, 11.662], [-0.003, 5.78, 11.662], [1.924, 1.926, 13.031], [5.778, 1.926, 13.031], [5.778, 5.78, 13.031], [1.924, 5.78, 13.031], [-0.003, 3.853, 13.039], [3.85, 3.853, 13.039], [-0.003, 7.707, 13.039], [3.85, 7.707, 13.039], [5.777, 3.853, 14.92], [1.923, 3.853, 14.92], [1.923, 7.707, 14.92], [5.777, 7.707, 14.92], [-0.003, 5.78, 15.003], [3.85, 1.926, 15.003], [-0.003, 1.926, 15.003], [3.85, 5.78, 15.003], [5.777, 1.926, 16.946], [5.777, 5.78, 16.946], [1.923, 1.926, 16.946], [1.923, 5.78, 16.946], [-0.003, 7.706, 16.955], [-0.003, 3.853, 16.955], [3.85, 7.706, 16.955], [3.85, 3.853, 16.955], [5.777, 7.707, 18.912], [5.777, 3.853, 18.912], [1.924, 7.707, 18.912], [1.924, 3.853, 18.912], [-0.003, 1.926, 18.912], [-0.003, 5.78, 18.912], [3.851, 1.926, 18.912], [3.851, 5.78, 18.912], [5.777, 1.926, 20.869], [5.777, 5.78, 20.869], [1.924, 1.926, 20.869], [1.924, 5.78, 20.869], [-0.003, 7.706, 20.878], [-0.003, 3.853, 20.878], [3.85, 7.706, 20.878], [3.85, 3.853, 20.878]]}}], "notes_on_the_results": {"notes": ["in cell 1 the two interfaces together are rich in the semiconductor's anions, as the search could choose among a face's endings and add atoms; a real contact with fewer to draw on could have another barrier", "the search could add or remove atoms at the chemical potentials given, as if from a reservoir, and the interface energy includes what that gained; had the two crystals been their only source, with pure elements left over, the same cells would give 1.34 J/m², or less if those elements reacted in turn"]}, "run_times": ["structure search with the learned potential PET-MAD, 3 runs (121 to 165 atoms): 619 to 902 s each on 16 vCPUs (AMD EPYC).", "r²SCAN relaxation in our DFT code (124 atoms): 90 s on 16 vCPUs (AMD EPYC).", "r²SCAN single point in our DFT code (124 atoms): 486 s on 16 vCPUs (AMD EPYC)."]}